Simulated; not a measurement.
{"formula": "HfAl2", "space_group": "P6_3/mmc", "property": "relaxed structure and ground state", "method": {"name": "MS2", "program": "VASP 6.6.1", "in_general": "The crystal is relaxed with density functional theory in VASP, a plane-wave PAW code, using MS2, a meta-GGA functional, with spin. DFT starts from a learned potential's guess (PET-MAD or PET-OMat) where that lies near the starting structure, and from the starting structure too where the guess goes far. A few collinear magnetic orders are tried wherever a moment survives, and the relaxation keeps the starting symmetry unless such an order lowers it. All this is at 0 K, for perfectly ordered crystals, without zero-point energy, spin–orbit coupling, a Hubbard U or long-range dispersion forces. VASP gives the energies, forces and stresses, and our own optimiser moves the atoms and the cell, with the stress corrected for the finite cutoff. In our tests, runs on one structure settled in states up to 0.17 eV per atom apart, and volumes were up to 8% too small."}, "structure": {"cell": {"a": 5.21, "c": 8.636}, "sites": [["Hf", "4f", "1/3", "2/3", 0.0645], ["Al", "2a", 0, 0, 0], ["Al", "6h", 0.8291, 0.6582, 0.25]], "relaxed_in": "MS2", "starting_structure": "a calculated one from the Materials Project", "before_relaxation": {"space_group": "P6_3/mmc", "cell": {"a": 5.221, "c": 8.656}, "sites": [["Hf", "4f", "1/3", "2/3", 0.0648], ["Al", "2a", 0, 0, 0], ["Al", "6h", 0.8293, 0.6586, 0.25]]}}, "values": {"volume_Å3_per_atom": 16.92, "density_g_per_cm3": 7.61, "formation_energy_eV_per_atom": -0.45, "band_gap_eV": 0.0, "magnetic_order": "none"}, "notes_on_the_results": {"notes": ["Relaxed HfAl₂: space group P6_3/mmc, 12 atoms in the primitive cell, 16.92 Å³ per atom, 7.61 g/cm³", "Neighbours: Hf has 12 Al (9 at 3.06 and 3 at 3.09 Å) and 4 Hf (1 at 3.20 and 3 at 3.21 Å). Al1 has 6 Al at 2.65 Å and 6 Hf at 3.06 Å [icosahedron]. Al2 has 6 Al (2 at 2.54, 2 at 2.65 and 2 at 2.67 Å) and 6 Hf (4 at 3.06 and 2 at 3.09 Å) [icosahedron].", "Formation energy: −0.450 eV per atom, from hcp Hf (space group P6_3/mmc) and fcc Al (space group Fm-3m).", "Magnetism: no moments. No lower state came from starting with parallel spins.", "Band gap (MS2): none, so it is a metal. The density of states at the Fermi level, averaged over about 0.1 eV, is 0.32 per eV per atom."]}, "run_times": {"this_calculation": ["VASP, MS2 single point, 4 runs (12 atoms): from 1.7 min (144 k-points, light settings) to 16 min (144 k-points, spin-polarised, light settings) on 4 vCPUs, summing to 23 min.", "The learned potential PET-OMat, finite-difference Hessian to precondition DFT's relaxation, 2 runs (12 atoms): 9 to 10 s each on 4 vCPUs.", "VASP, MS2 relaxation, 2 runs (12 atoms): 2.2 min (320 k-points, 3 steps) and 3.2 min (144 k-points, 4 steps) on 16 vCPUs (AMD EPYC).", "VASP, MS2 single point with band energies (12 atoms, 320 k-points, bands at 292 k-points): 8.2 min on 16 vCPUs (AMD EPYC).", "Together these used 5.2 vCPU-hours."]}}